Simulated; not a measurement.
{"formula": "SbAsTe3", "space_group": "Pnma", "property": "spin–orbit splittings at the band edges", "method": {"name": "r²SCAN with spin–orbit coupling", "program": "dft", "known_error": "In our tests on 11 semiconductors with no atom heavier than tellurium, r²SCAN's split-off energies were typically 5% under the measured ones (in Carrier and Wei, arXiv:cond-mat/0403409), while its gaps are usually too narrow, and its spin splittings have had only one test against measurement (Sakano et al., arXiv:1205.3005)."}, "notes": ["The bands, and so the gap, were made self-consistent with spin–orbit coupling, with no atom moved.", "The crystal has an inversion, which with time reversal keeps every level twofold, so no band's spins are split.", "Coordinates of k are in the reciprocal axes of the conventional cell.", "The remaining notes are on the crystal's structure and ground state.", "Without spin–orbit coupling, a narrow gap in r²SCAN+rVV10 of a compound of Sb, Te, Hg or Tl can be too wide as well as too narrow.", "With spin–orbit coupling a gap in r²SCAN+rVV10 is usually too narrow, so it needn't be nearer the real one than the gap without."], "caution": "The crystal's structure or ground state is in some doubt; see the notes after the results.", "structure": {"cell": {"a": 10.208, "b": 4.133, "c": 15}, "sites": [["Sb", "4c", 0.0382, 0.25, 0.1331], ["As", "4c", 0.1446, 0.25, 0.5488], ["Te", "4c", 0.0082, 0.25, 0.3818], ["Te", "4c", 0.1729, 0.25, 0.9683], ["Te", "4c", 0.2939, 0.25, 0.7107]], "relaxed_in": "r²SCAN+rVV10", "starting_structure": "a calculated one from the Alexandria database"}, "values": {"r²SCAN_gap_without_the_coupling_eV": 0.61, "r²SCAN_gap_with_the_coupling_eV": 0.48, "valence_top_at": "near k = (0.33, 0, 0)", "conduction_bottom_at": "near k = (0.46, 0, 0)", "valence_spin_splitting_meV": 0, "valence_spin_splitting_coefficient_α_eV_Å": 0, "conduction_spin_splitting_meV": 0, "conduction_spin_splitting_coefficient_α_eV_Å": 0}, "ground_state": {"method": "r²SCAN+rVV10", "program": "dft", "energy_above_hull_meV_per_atom": 11, "magnetic_order": "none"}, "notes_on_the_results": {"notes": ["Without the coupling, neither edge is a threefold level that lies clear of the other bands, so no split-off energy is given.", "The remaining notes are on the crystal's structure and ground state.", "The ground state's band edges weren't searched for again with spin–orbit coupling, so its gap with that may be too wide."]}, "run_times": {"this_property": ["r²SCAN single point, 2 runs (20 atoms): 21 s (16 k-points) and 35 s (60 k-points) on 4 vCPUs (AMD EPYC).", "r²SCAN single point with band energies, 3 runs (20 atoms, 48 k-points): from 17 s (bands at 21 k-points) to 26 s (bands at 32 k-points) on 16 vCPUs (AMD EPYC), summing to 67 s.", "r²SCAN+SOC single point with band energies (20 atoms, 32 k-points, with a search for the band edges over many further k-points): 43 s on 16 vCPUs (AMD EPYC).", "Together these used 33 vCPU-minutes."]}}